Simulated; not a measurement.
{"formula": "K3NaV2O7", "space_group": "C2/m", "property": "elastic stiffness", "method": {"name": "r²SCAN, from the stresses under strains of about 1% with the atoms relaxed, at 0 K", "program": "dft", "known_error": "In our tests of r²SCAN on semiconductors and insulators without moments, the bulk modulus was typically 6% from the measured one (167 crystals), and the shear modulus 4%, mostly too high (57)."}, "notes": ["The constants are the independent ones, in Voigt's notation, with x along a and y in the plane of a and b.", "The first three moduli are a polycrystal's, as Hill's means of Reuss's and Voigt's bounds, and they give the sound speeds and the Debye temperature. The hydrostatic bulk modulus is a single crystal's, in the limit of zero pressure. The minimum conductivity is Cahill's estimate of what vibrations alone would carry in the same solid fully disordered, at high temperature, and isn't the crystal's.", "An elastically stable crystal can still have unstable vibrations.", "The remaining notes are on the crystal's structure and ground state.", "In a chromate or an alkali metal's vanadate, the gap in r²SCAN can be too wide, as four were by 15 to 23% in our tests."], "values": {"bulk_modulus_GPa": 39.1, "shear_modulus_GPa": 22.1, "young_modulus_GPa": 55.9, "poisson_ratio": 0.26, "elastically_stable": true, "elastic_constants_GPa": {"C11": 81.8, "C12": 22.7, "C13": 31.2, "C22": 85.0, "C23": 16.6, "C33": 60.3, "C44": 21.8, "C55": 21.1, "C66": 21.6, "C15": -17.2, "C25": -4.4, "C35": -3.2, "C46": -0.3}, "density_g_per_cm3": 2.82, "hydrostatic_bulk_modulus_GPa": 37.4, "bulk_modulus_bounds_GPa": [37.4, 40.9], "shear_modulus_bounds_GPa": [20.9, 23.3], "universal_anisotropy_index": 0.67, "bulk_over_shear_modulus": 1.77, "young_moduli_along_x_y_z_GPa": [52.5, 77.4, 47.0], "linear_compressibilities_along_x_y_z_per_TPa": [7.94, 8.05, 10.8], "longitudinal_sound_speed_km_per_s": 4.93, "transverse_sound_speed_km_per_s": 2.8, "mean_sound_speed_km_per_s": 3.11, "debye_temperature_K": 368, "minimum_lattice_thermal_conductivity_W_per_m_K": 0.92}, "structure": {"cell": {"a": 10.193, "b": 5.915, "c": 7.033, "beta": 100.38}, "sites": [["K", "2a", 0, 0, 0], ["K", "4i", 0.3219, 0, 0.2977], ["Na", "2c", 0, 0, 0.5], ["V", "4i", 0.3696, 0, 0.7866], ["O", "2b", 0, 0.5, 0], ["O", "4i", 0.2155, 0, 0.8403], ["O", "8j", 0.1058, 0.2673, 0.3396]], "relaxed_in": "r²SCAN", "starting_structure": "a calculated one, made by putting other elements into a structure from the Materials Project or the Crystallography Open Database and relaxing it with the learned potential PET-OMat"}, "ground_state": {"method": "r²SCAN", "program": "dft", "energy_above_hull_meV_per_atom": 0, "magnetic_order": "none"}, "run_times": {"this_property": ["r²SCAN relaxation in a fixed cell for the elastic constants, 9 runs (13 atoms, 100 k-points): from 8 s (4 steps) to 35 s (5 steps) on 16 vCPUs (Intel Xeon), summing to 2.6 min."]}}